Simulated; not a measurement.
{"formula": "Y6C2N", "space_group": "C2/m", "property": "electron–phonon coupling and superconductivity", "method": {"name": "An attempt at harmonic phonons and their coupling to the electrons by linear response in r²SCAN, without spin–orbit coupling, and then at the isotropic Eliashberg equations, with an assumed μ* of 0.13, the conventional value (arXiv:cond-mat/9604124), which we take at the phonons' root mean square energy", "program": "dft", "known_error": "In our tests on 39 superconductors it gave 0.3 to 5.5 times the measured transition temperature, and typically 1.3 times, on 20 its λ was typically 1.5 times the value inferred from experiment, and a few metals that hardly superconduct, or don't, got transitions of up to 12 K."}, "notes": ["The second relaxation and the linear response have no dispersion forces."], "caution": "Some of these results are doubtful; see the notes after them.", "values": {"electron_phonon_coupling_lambda": null, "superconducting_temperature_K": null}, "structure": {"cell": {"a": 15.839, "b": 3.57, "c": 7.308, "beta": 105.36}, "sites": [["Y", "4i", 0.1592, 0, 0.0962], ["Y", "4i", 0.1718, 0, 0.5676], ["Y", "4i", 0.4945, 0, 0.7684], ["C", "4i", 0.3358, 0, 0.6712], ["N", "2a", 0, 0, 0]], "relaxed_in": "r²SCAN+rVV10", "starting_structure": "a calculated one from the Alexandria database"}, "ground_state": {"method": "r²SCAN+rVV10", "program": "dft", "energy_above_hull_meV_per_atom": 21, "magnetic_order": "ferromagnetic"}, "notes_on_the_results": {"notes": ["No value is given. The ground state has moments, which a run in PBEsol didn't keep, and this calculation is of the crystal without them.", "Its Fermi surface has features that are too fine for the mesh. There were 2 runs, in which the phonons' mesh, the k-points and the Fermi surface's mesh stood for supercells of the following widths. At 12, 36 and 96 Å, the Fermi surface wasn't well resolved, and λ was 0.23. At 12, 36 and 144 Å, the same happened. No larger mesh was tried, by our limits on a calculation's memory and time. The run's numbers follow all the same. They may be far off.", "The DFT code relaxed the crystal again in r²SCAN, where its volume is 0.9% larger. Linear response gave its harmonic phonons and their coupling to the electrons, on a mesh that stands for a supercell 12 Å wide. The electrons' smearing of 0.4 eV, with which the phonons were calculated, can hide a weak charge-density wave. For the sums over the Fermi surface, the phonons and their coupling were interpolated onto a much denser mesh.", "Coupling: λ = 0.23, with 0.61 states per eV per atom at r²SCAN's Fermi level. The phonons that couple have a logarithmic mean of 21.2 meV and a root mean square of 28.8 meV, so λ⟨ω²⟩ = 188 meV². That product goes inversely as the mass of the atoms that move, so it weighs light atoms most, and compares the strength of scattering only between crystals of like masses. The highest phonon is 62.1 meV.", "Phonons under 18.8 meV give half of λ. By wavevector, the 41% of the zone that couples most strongly gives half. The three lowest of the 27 branches give 14%. By the atoms that move, Y gives 0.17, C gives 0.04 and N gives 0.02.", "Transition: the isotropic Eliashberg equations give none down to 0.1 K with an assumed repulsion of μ* = 0.13, or even 0.10.", "The coupling makes the electrons 1 + λ = 1.23 times as heavy, and with that their heat capacity over the temperature is γ = 15.99 mJ/(mol K²) per formula unit. The bands alone give a plasma energy of E = 2.3 eV and a Fermi speed of v = 0.27 × 10⁶ m/s, in the mean over directions. With no isotropic transition, no gap, penetration depth or coherence length is given.", "With an eighth of the points on the mesh for the Fermi surface, λ comes out within 1%. The density of states on the mesh for the Fermi surface is 17% below the converged one, so λ is probably about as much too low. The figure that is given for the states at the Fermi level is the converged one, and not the mesh's. These numbers are from the run at 12, 36 and 144 Å. At q = (0.5, 0.5, 0), q = (0.5, 0.5, −0.5), q = (1, 0, 0) and q = (1, 0, −0.5) in the reciprocal axes of the cell that is given, where a distortion would double the primitive cell, the phonons are merely interpolated, so an instability there could be missed.", "The remaining notes are on the crystal's structure and ground state.", "DFT often gives a metal weak moments that the real one lacks, so this one's may not be real."]}, "run_times": {"this_property": ["r²SCAN single point (9 atoms, 60 k-points): 6 s on 4 vCPUs (AMD EPYC).", "r²SCAN single point (9 atoms, 525 k-points): 10 s on 16 vCPUs (AMD EPYC).", "r²SCAN relaxation (9 atoms, 192 k-points, 5 steps): 9 s on 16 vCPUs (AMD EPYC).", "r²SCAN DFPT electron–phonon coupling with its ground state, Boltzmann resistivity and Eliashberg equations, 2 runs (9 atoms, 270 k-points, 10-point q-mesh): 21 min (5,120-point fine k- and q-mesh) and 42 min (17,280-point fine k- and q-mesh) on 60 vCPUs (Intel Xeon).", "Together these used 63 vCPU-hours."]}}